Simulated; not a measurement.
{"formula": "Mg2MnReN4", "space_group": "I-42m", "property": "band gap", "method": {"name": "HSE06, without phonons or spin–orbit coupling", "program": "dft", "known_error": "In our tests on 44 magnetic insulators of 3d metals, HSE06 missed the measured gap, mostly an edge of absorption, by 0.7 eV on average, and was usually too wide."}, "notes": ["The least direct gap is taken within one spin.", "HSE06's band edges were sought on its k-mesh, at points where the ground state's bands lie at or near their edges, and where its own levels pointed to a narrower gap. So a place that symmetry doesn't fix is usually taken from those bands, and is only rough.", "HSE06 with spin–orbit coupling isn't set up here for magnets.", "Spin–orbit coupling, which is left out, may change this gap.", "Coordinates of k are in the reciprocal axes of the conventional cell.", "The remaining notes are on the crystal's structure and ground state.", "r²SCAN can give a metal moments that are too large, or that the real one lacks, and can choose the wrong order."], "caution": "Some of these results are doubtful; see the notes after them.", "values": {"band_gap_eV": 0.62, "gap_type": "indirect", "valence_top_at": "zone-boundary point k = (0.5, 0.5, 0.5)", "conduction_bottom_at": "near k = (0.14, 0, 1)", "least_direct_gap_eV": 0.85, "least_direct_gap_at": "near k = (0.14, 0, 1)", "band_gap_with_spin_orbit_eV": null}, "structure": {"cell": {"a": 4.62, "c": 9.498}, "sites": [["Mg", "4d", 0, 0.5, 0.25], ["Mn", "2a", 0, 0, 0], ["Re", "2b", 0, 0, 0.5], ["N", "8i", 0.229, 0.229, 0.384]], "relaxed_in": "r²SCAN", "starting_structure": "a calculated one from the Alexandria database"}, "ground_state": {"method": "r²SCAN", "program": "dft", "energy_above_hull_meV_per_atom": 71, "band_gap_eV": 0.0, "band_gap_with_spin_orbit_eV": 0.0, "magnetic_order": "ferromagnetic"}, "notes_on_the_results": {"notes": ["Both edges belong to the minority spin.", "HSE06 can hold up moments and open a false gap in a compound of a 4d or 5d metal that is really a metal, as many ruthenates and molybdates are.", "The structure was relaxed as a metal's, since r²SCAN leaves it no gap.", "The remaining notes are on the crystal's structure and ground state.", "The Mn ions lie on a symmetry axis and, by a rough count from the net moment, may have their d level partly filled. Uniform strains that split it led to no clearly lower state, but no run started from a Jahn–Teller distortion that alternates from ion to ion. So r²SCAN could have missed a gap that needs such a distortion, or an order of the orbitals or charges.", "Without a U, r²SCAN may turn an insulating nitride with moments into a metal: in our tests HSE06 opened a gap of over 0.3 eV in 12 of 40 such metals."]}, "run_times": {"this_property": ["HSE06 single point with band energies, 3 runs (8 atoms, 147 k-points, spin-polarised): from 35 s to 3.2 min (both of those: bands at 10 k-points) on 16 vCPUs (Intel Xeon), summing to 4.4 min.", "PBEsol+U single point, 2 runs (8 atoms, 32 k-points, spin-polarised): 6 to 7 s each on 4 vCPUs (Intel Xeon).", "PBEsol+U search for the lowest filling of the orbitals (8 atoms, 32 k-points, spin-polarised, light settings): 41 s on 4 vCPUs (Intel Xeon).", "Together these used 75 vCPU-minutes."]}}